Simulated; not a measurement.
{"material": "Fm-3m Co₂MnGa(110) on Pm-3m NiAl(110)", "family": "joints between two conductors", "design": {"substrate": "NiAl", "film": "Co2MnGa", "fit": 1}, "method": "One abrupt interface between two stoichiometric slabs in vacuum, at 0 K, with the film strained to the substrate. Indices are on the axes of each space group's standard setting. Each crystal was relaxed beforehand in r²SCAN+rVV10 in VASP. The learned potential PET-MAD ranked its faces and endings, and with D3 chose the arrangement, and but for magnetic metals and some other magnets set the film's thinning and inner displacements and each slab's far face, which DFT holds as they are. r²SCAN+rVV10 in our DFT code (PAW, 480 eV, dipole correction) relaxed up to 6 Å on each side of the interface, and the same atoms of each slab alone, for up to three pairs of endings. The values are those of the pair with the highest work of separation less the cost of its two cuts, which is the potential's less what the bare slabs gain in DFT.", "check_against_measurements": {"summary": "The works were compared with published values for 30 pairs. The 6 pairs of solid elements, whose values rest on estimated surface energies, were 0.27 J/m² off (root mean square), but the 24 of a metal on a carbide, nitride or boride, mostly measured as liquid drops and then raised by 28% (the median by which the solid metals' calculated surface energies exceed their liquids' measured surface tensions), were 1.3 J/m² too high on average, and their differences hardly beat predicting none (1.15 against 1.26 J/m²). The work functions of 41 faces, nearly all of elements, were 0.31 eV off, and 0.11 eV too low on average. Works between other compounds, and the distance, are unchecked. About a fifth of the library was added after this comparison: most of its magnets, ordered alloys and semimetals, every crystal of over 24 atoms, and those with Pr, Nd or a noble gas.", "properties": {"work of separation": {"bar": "missed, with an error in a change of 1.18 J/m², against a bar of 0.45 and 1.44 for predicting no change", "least_change_taken_as_resolved": "1.45 J/m²"}, "contact potential": {"bar": "missed, with an error in a change of 0.41 eV, against a bar of 0.30 and 0.82 for predicting no change", "least_change_taken_as_resolved": "0.45 eV"}}}, "warnings": ["r²SCAN often makes a magnetic metal's moments too large, as it may Co₂MnGa's.", "Nothing tests how far the two crystals would react in time, or whether this interface could be grown. Other faces, endings or oxygen contents can give very different values."], "substrate": {"formula": "NiAl", "space_group": "Pm-3m", "lattice_lengths_A": [2.857, 2.857, 2.857], "face": "(110)", "cells_in_the_ending": 1, "outer_planes_before_relaxing": "NiAl, NiAl at 2.0 Å", "on_the_relaxed_bare_face": "each element's outermost atom lies at a depth of 0.0 Å for Al and 0.2 Å for Ni", "bare_work_function_eV": 4.88}, "film": {"formula": "Co2MnGa", "space_group": "Fm-3m", "lattice_lengths_A": [5.66, 5.66, 5.66], "face": "(110)", "cells_in_the_ending": 1, "outer_planes_before_relaxing": "Co₂MnGa, Co₂MnGa at 2.0 Å", "on_the_relaxed_bare_face": "each element's outermost atom lies at a depth of 0.0 Å for Co, 0.1 Å for Ga and 0.1 Å for Mn", "note": "The lattice lengths are the unstrained crystal's, and the bare levels the strained film's.", "bare_work_function_eV": 4.76}, "fit": "1 cell of Co₂MnGa(110) on 2 of NiAl(110), with [1-10] along [1-10], in 23.1 Å² and 48 atoms; the film is strained by +1.0% and +1.0% in the plane and −1.1% along its normal", "values": {"work_of_separation_J_per_m2": 4.45, "shortest_distance_across_A": 2.41, "contact_potential_eV": -0.11}, "standard_errors": {}, "definitions": {"work_of_separation_J_per_m2": "The energy to part the interface into two relaxed slabs, with the film still strained.", "shortest_distance_across_A": "The shortest distance between an atom of the substrate and one of the film.", "contact_potential_eV": "The film's work function less the substrate's, on the bare faces that join."}, "search": ["the learned potential PET-MAD, with D3's dispersion, relaxed 32 placings, and has a work of separation of 4.30 J/m² for this one", "NiAl ends, before relaxing and in one cell of its face, in NiAl, NiAl at 2.0 Å", "Co₂MnGa ends, before relaxing and in one cell of its face, in Co₂MnGa, Co₂MnGa at 2.0 Å", "the potential has no spin, and was given Ni in place of Co and Cr in place of Mn", "in the search, magnetic Co₂MnGa kept its bulk's structure throughout"], "other_endings": [], "bonding": "shortest distance across 2.41 Å (Co–Al, the film's atom first); contacts within 1.17 times their covalent radii and 0.7 Å of both atoms' shortest: Co–Al 17.3 per nm² at 2.41–2.42 Å, Mn–Ni 8.7 per nm² at 2.54 Å, Ga–Ni 8.7 per nm² at 2.54–2.55 Å, Co–Ni 17.3 per nm² at 2.84–2.85 Å, Mn–Al 8.7 per nm² at 2.85–2.86 Å", "magnetism": ["bulk Co₂MnGa is ferromagnetic, with 0.8 µB on Co and 3.0 µB on Mn and 4.4 µB for each formula unit, which came lowest from 10 collinear starts in VASP's r²SCAN before it was relaxed, by 36 meV for each magnetic atom; longer and non-collinear orders weren't tried, and the real crystal's may differ", "in our DFT code's spheres, which differ from VASP's, its magnetic atoms nearest the interface have 1.1 µB on Co and 3.2 µB on Mn, against 1.6 µB on Co and 3.5 µB on Mn at the bare face; inside the slab they have 0.9 µB on Co and 2.9 µB on Mn", "with spins started as in the bulk, the joined cell has 30.3 µB, and its parts 31.4"], "moments_of_the_structures_atoms_bohr_magnetons": [0.02, 0.0, 0.03, 0.0, -0.0, 0.0, -0.03, -0.0, 0.04, -0.0, 0.21, -0.03, 0.02, 0.0, 0.03, -0.0, -0.0, 0.0, -0.03, -0.0, 0.04, -0.0, 0.21, -0.03, 1.52, 1.52, 3.48, -0.1, 1.06, 1.06, 2.99, -0.08, 0.88, 0.88, 2.94, -0.07, 0.89, 0.89, 2.94, -0.07, 1.02, 1.02, 3.05, -0.07, 1.07, 1.07, 3.21, -0.05], "structure": {"cell_A": [[0.0, 4.041, 0.0], [-5.714, 0.0, 0.0], [0.0, 0.0, 35.84]], "symbols": "Ni Al Ni Al Ni Al Ni Al Ni Al Ni Al Ni Al Ni Al Ni Al Ni Al Ni Al Ni Al Co Co Mn Ga Co Co Mn Ga Co Co Mn Ga Co Co Mn Ga Co Co Mn Ga Co Co Mn Ga", "substrate_atoms": 24, "positions_from_the_learned_potential_A": [[-2.86, 2.02, 7.04], [-1.43, 0.0, 6.9], [-2.86, 4.04, 9.02], [-1.43, 2.02, 8.97], [-2.86, 2.02, 10.99], [-1.43, 4.04, 11.0], [-2.85, 0.0, 13.0], [-1.43, 2.02, 13.01], [-2.87, 2.03, 15.01], [-1.43, 0.01, 15.01], [-2.87, 0.02, 17.02], [-1.43, 2.04, 17.01], [-5.71, 2.02, 7.04], [-4.29, 0.0, 6.9], [-0.0, 4.04, 9.02], [-4.29, 2.02, 8.97], [-5.71, 2.02, 10.99], [-4.29, 4.04, 11.0], [-0.0, 0.0, 13.0], [-4.29, 2.03, 13.0], [-5.7, 2.03, 15.01], [-4.28, 0.01, 15.02], [-5.7, 0.01, 17.01], [-4.28, 2.04, 17.06], [-5.71, 0.02, 28.94], [-2.85, 0.02, 28.94], [-1.42, 2.04, 28.94], [-4.28, 2.04, 28.94], [-2.85, 2.04, 26.96], [-5.71, 2.04, 26.96], [-4.28, 0.02, 26.96], [-1.42, 0.02, 26.96], [-5.71, 0.02, 24.98], [-2.85, 0.02, 24.98], [-1.42, 2.04, 24.98], [-4.28, 2.04, 24.98], [-2.85, 2.04, 23.0], [-5.71, 2.04, 23.0], [-4.28, 0.02, 23.0], [-1.42, 0.02, 23.0], [-5.71, 0.02, 21.02], [-2.85, 0.02, 21.02], [-1.42, 2.04, 21.02], [-4.28, 2.04, 21.02], [-2.85, 2.04, 19.04], [-5.71, 2.04, 19.04], [-4.28, 0.02, 19.04], [-1.42, 0.02, 19.04]], "relaxed_positions_A": [[-2.86, 2.02, 7.04], [-1.43, 0.0, 6.9], [-2.86, 4.04, 9.02], [-1.43, 2.02, 8.97], [-2.86, 2.02, 10.99], [-1.43, 4.04, 11.0], [-2.86, 0.0, 13.02], [-1.43, 2.02, 13.03], [-2.87, 2.03, 15.07], [-1.43, 0.01, 15.03], [-2.85, 0.01, 17.03], [-1.43, 2.03, 17.07], [-5.71, 2.02, 7.04], [-4.29, 0.0, 6.9], [-0.0, 4.04, 9.02], [-4.29, 2.02, 8.97], [-5.71, 2.02, 10.99], [-4.29, 4.04, 11.0], [0.0, 0.0, 13.02], [-4.29, 2.02, 13.02], [-5.7, 2.03, 15.07], [-4.29, 0.01, 15.04], [-5.72, 0.01, 17.03], [-4.28, 2.03, 17.12], [-5.71, 0.01, 29.03], [-2.86, 0.01, 29.03], [-1.43, 2.03, 29.03], [-4.28, 2.03, 29.03], [-2.86, 2.03, 27.05], [-5.71, 2.03, 27.05], [-4.28, 0.01, 27.05], [-1.43, 0.01, 27.05], [-5.71, 0.01, 25.07], [-2.86, 0.01, 25.07], [-1.43, 2.03, 25.07], [-4.28, 2.03, 25.07], [-2.86, 2.03, 23.08], [-5.7, 2.03, 23.08], [-4.28, 0.01, 23.09], [-1.43, 0.01, 23.09], [-5.71, 0.01, 21.1], [-2.86, 0.01, 21.1], [-1.43, 2.03, 21.1], [-4.28, 2.03, 21.08], [-2.83, 2.03, 19.04], [-5.73, 2.03, 19.04], [-4.28, 0.01, 19.13], [-1.43, 0.01, 19.15]], "largest_force_eV_per_A": 0.028}, "run_times": ["structure search with the learned potential PET-MAD and D3 (48 atoms): 83 s on 16 vCPUs (AMD EPYC).", "r²SCAN+rVV10 relaxation of a slab in our DFT code, 3 runs (24 to 48 atoms): 34 to 371 s each on 16 vCPUs (AMD EPYC, Intel Xeon).", "r²SCAN+rVV10 single point of a slab in our DFT code, 3 runs (24 to 48 atoms): 26 to 497 s each on 16 vCPUs (AMD EPYC)."]}